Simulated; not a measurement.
{"formula": "Ca2Zn5Ge", "space_group": "Cmcm", "property": "Bader charges", "method": {"name": "r²SCAN, with Bader's analysis of the density", "program": "our DFT code", "known_error": "In our tests on over 100 crystals, our DFT code's and VASP's mean charges of an element differed by 0.01 e in the median, and by about 0.3 e at most, in perchlorates, where our DFT code's match a calculation with all the electrons."}, "notes": ["Sites are numbered by element in the order of the structure's list, and are given only where an element's atoms differ by 0.05 e or more.", "A Bader charge is not an oxidation state: in a salt it's usually smaller, and in an alloy it also counts how the atoms share the space.", "Our own script averages the atoms' charges, and gives any maximum of the density on a bond between two like atoms of a non-metal or metalloid to those atoms.", "Electrons between the atoms, as in an electride, count as an atom's unless the density has a maximum there."], "values": {"mean_charges_e": {"Ca": 1.38, "Zn": -0.32, "Ge": -1.17}, "charges_of_unlike_sites_e": {"Ca1": 1.41, "Ca2": 1.36, "Zn1": -0.11, "Zn2": -0.4, "Zn3": -0.34}, "mean_basin_volumes_Å3": {"Ca": 14.1, "Zn": 19.0, "Ge": 30.4}}, "structure": {"cell": {"a": 4.382, "b": 15.811, "c": 8.874}, "sites": [["Ca", "4a", 0, 0, 0], ["Ca", "4c", 0, 0.1978, 0.25], ["Zn", "4c", 0, 0.3997, 0.25], ["Zn", "8f", 0, 0.1863, 0.6093], ["Zn", "8f", 0, 0.3486, 0.5198], ["Ge", "4c", 0, 0.5575, 0.25]], "relaxed_in": "r²SCAN", "starting_structure": "a calculated one from the Alexandria database"}, "ground_state": {"method": "r²SCAN", "program": "our DFT code", "energy_above_hull_meV_per_atom": 38, "magnetic_order": "none"}, "run_times": {"this_property": ["Our DFT code, r²SCAN single point with Bader charges (16 atoms, 288 k-points): 22 s on 16 vCPUs (AMD EPYC)."]}}